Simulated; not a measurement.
{"formula": "Al2O3", "space_group": "R-3c", "property": "the elastic constants, and the bulk, shear and Young's moduli", "method": {"name": "small strains, starting from the crystal as relaxed in vdW-DF2", "program": "VASP 6.6.1", "run_in": "vdW-DF2", "as_run": ["VASP strained the relaxed crystal, in vdW-DF2."], "in_general": "The cell is strained slightly along each independent direction, its atoms are relaxed, and the elastic constants are read from the stresses, in the ground state's own method and magnetic order. The moduli are Hill's means for a dense polycrystal at 0 K. They say how a perfect crystal gives at first, and nothing of when it yields or breaks. Our DFT code, VASP or ABINIT gives the forces and stresses, and our own scripts fit the constants to them. Outside our DFT code they also relax the atoms, and they correct VASP's stress for its cutoff."}, "notes": ["VASP strained the relaxed crystal, in vdW-DF2."], "structure": {"cell": {"a": 4.857, "c": 13.248}, "sites": [["Al", "12c", 0, 0, 0.147], ["O", "18e", 0.3064, 0, 0.25]], "relaxed_in": "vdW-DF2", "starting_structure": "a measured one from the Crystallography Open Database"}, "values": {"bulk_modulus_in_GPa": 219, "shear_modulus_in_GPa": 138, "Young's_modulus_in_GPa": 343}, "notes_on_the_results": {"notes": ["Elastic constants in GPa (atoms relaxed under strains of about 1%, x along a and y in the plane of a and b): C₁₁ = 435, C₁₂ = 141, C₁₃ = 94.8, C₃₃ = 443, C₄₄ = 118, C₁₄ = 25.1.", "A polycrystal, by Hill's mean: bulk modulus 219 GPa, shear modulus 138 GPa, Young's modulus 343 GPa, Poisson's ratio 0.24."]}, "run_times": {"this_calculation": ["The learned potential PET-OMat, finite-difference Hessian to precondition DFT's relaxation, 4 runs (10 atoms): 10 s each on 4 vCPUs (AMD EPYC), summing to 40 s.", "VASP, vdW-DF2 relaxation in a fixed cell for the elastic constants, 4 runs (10 atoms, 6×6×6 k-mesh, 3 steps): 91 s to 2.4 min each on 16 vCPUs (AMD EPYC), summing to 8.3 min.", "Together these used 2.3 vCPU-hours."]}}